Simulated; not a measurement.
{"title": "AlCl₃(g) + H* → AlCl₂* + HCl(g), at a surface In atom on H-covered InN(0001)", "sort": "exchange with a surface group", "process": "epitaxy on InN from the vapour, or its doping, pretreatment or contamination", "equation": "AlCl₃(g) + H* → AlCl₂* + HCl(g)", "surface": "H-covered InN(0001): the face that ends in In. Three top atoms in four bear H. The site is a surface In atom. In the equation, * marks a group on the surface.", "molecules": ["aluminium trichloride"], "series": [{"series": "exchange with a surface group, as the crystal changes (reaction: AlCl₃(g) + H* → AlCl₂* + HCl(g); face: (0001); cover of the other sites: H)", "what_changes": "the crystal", "here": "InN, at a surface In atom, with one top atom in four uncovered"}, {"series": "exchange with a surface group, as the reaction changes (crystal: InN; face: (0001); cover of the other sites: H; at a surface In atom, with one top atom in four uncovered)", "what_changes": "the reaction", "here": "AlCl₃(g) + H* → AlCl₂* + HCl(g)"}, {"series": "exchange with a surface group, as the face changes (reaction: AlCl₃(g) + H* → AlCl₂* + HCl(g); crystal: InN; cover of the other sites: H)", "what_changes": "the face", "here": "(0001), at a surface In atom, with one top atom in four uncovered"}], "method": {"slab": "The slab has 8 atomic layers, and was built at the bulk's r²SCAN+rVV10 lattice constants. Its lowest two layers are held, as is the underside's ending of H on three dangling bonds in four and BF₃ on the fourth. The top's reconstruction and cover were chosen, and weren't tested against others. For this record DFT relaxed all but the 45 held atoms of the slab's 126 (In₄₈B₃N₄₈H₁₈F₉), in a periodic cell of 12.25 by 12.25 Å at 120° (1.30 nm²) that is 27.5 Å high.", "dft": "Plane-wave PAW DFT in our DFT code, with a cutoff of 570 eV (around which the plane waves fade out), a 2×2 mesh of k-points shifted from Γ by 0.5 and 0.5 of a step, Gaussian smearing of 0.02 eV and a dipole correction. Each gas is one molecule in a box, at the same cutoff. Structures were converged on r²SCAN+rVV10's own forces, to 0.03 eV/Å unless a doubt says otherwise, by our optimiser, in which a learned potential only chooses the next point. Each energy is then a single point with a search for lower electronic states, magnetic ones included. The values in HSE06-D3(BJ), rev-vdW-DF2 and RPBE are such single points on r²SCAN+rVV10's structures, and not those methods' own minima or saddles. RPBE has no dispersion term, so can put a state that dispersion binds, as it does a large adsorbed molecule, far too high.", "search": "Paths were searched with the potential PET-MAD (PET-MAD-S 1.6, learned from r²SCAN without spin), with D3(BJ) added. From 1 choice of reacting atoms it relaxed 112 poses with the bonds half made, tried to climb from 21 of them to saddles, and drove the bonds from 26 other starts, and found 2 paths, repeats included. 2 of the lowest paths were then tried in DFT. The record gives one that runs downhill from the gas if there is one, and otherwise the lowest, preferring those without side reactions. Each saddle has a negative curvature in DFT, and was followed down on both sides. A lower path, or another reaction altogether, may exist. Any barrier between the gas and the path's start wasn't searched for in DFT.", "zero_point_terms": "They are harmonic, from the vibrations of 9 atoms at and around the reacting bonds, with all the others held. Each is for r²SCAN+rVV10's own states, and needn't suit a method whose value is between others.", "warnings": "The optimiser's points go through the program's interface for dynamics, which can warn of a trajectory's energy whenever the search jumps to an unrelated structure. A real change of electronic state at a given structure shows against its single point, and is then listed as a doubt."}, "known_errors": ["This sort of step hasn't been checked against measurements. Where 17 of our saddles' energies from the gas were set against experiments, mostly for small molecules on silicon and metals, r²SCAN+rVV10 was off by 0.38 eV on average (70% of their mean size), and too low in 16. On the same structures the error was 0.30 eV (55%) in rev-vdW-DF2, 0.28 eV (51%) in RPBE.", "In 94 random steps of this kind, a second search with two to four times the tries found a path more than 0.1 eV lower, or one with no barrier, in 6, where barriers averaged 1.0 eV. Six slower ones hadn't ended, and neither search can find a mechanism that wasn't among its routes.", "On our structures, mostly of non-metals, VASP's single points repeated 133 of r²SCAN+rVV10's barriers to 0.008 eV on average (1% of their mean size), and 159 reaction energies to 0.012 eV (1%). A finer k-mesh moved such values by under 0.01 eV on average (under 1%), and by 0.17 eV at most.", "Energies are electronic ones, extrapolated to no smearing, with no zero-point, thermal or entropy terms and no spin–orbit coupling. They hold for this slab and coverage, and the slab's size wasn't varied for this case."], "reacting_bonds": {"site_and_mechanism": "the molecule's Cl atom bonds to the surface group's H atom, and the rest of the molecule stays on the surface", "bonds_to_form": ["Cl128–H125"], "bonds_to_break": ["In6–H125"], "pairs_that_the_search_drew_together": ["Al127–In6"], "bonds_free_to_break_or_stay": ["Al127–Cl128"]}, "outcome": "One saddle was found on the path.", "values": [{"quantity": "barrier", "definition": "The energy of the saddle less that of the path's start.", "eV": {"r²SCAN+rVV10": 1.7, "HSE06-D3(BJ)": 1.68, "rev-vdW-DF2": 1.59, "RPBE": 1.64}, "agreement": "The slab's 3 methods with dispersion span 0.11 eV, or 6% of r²SCAN+rVV10's value.", "zero_point_term_to_add_eV": {"r²SCAN+rVV10": -0.07}}, {"quantity": "saddle's energy from the gas", "definition": "The energy of the saddle less that of the reactants apart. It's negative where the saddle lies below the gas's level.", "eV": {"r²SCAN+rVV10": 0.02, "HSE06-D3(BJ)": -0.19, "rev-vdW-DF2": 0.11, "RPBE": 0.91}, "agreement": "The slab's 3 methods with dispersion disagree on the sign, and span 0.30 eV.", "zero_point_term_to_add_eV": {"r²SCAN+rVV10": -0.02}}, {"quantity": "reverse barrier", "definition": "The energy of the saddle less that of the path's end.", "eV": {"r²SCAN+rVV10": 0.48, "HSE06-D3(BJ)": 0.58, "rev-vdW-DF2": 0.51, "RPBE": 0.58}, "agreement": "The slab's 3 methods with dispersion span 0.10 eV, or 21% of r²SCAN+rVV10's value.", "zero_point_term_to_add_eV": {"r²SCAN+rVV10": -0.07}}, {"quantity": "adsorption energy", "definition": "The energy of the path's start less that of the reactants apart. It's negative where the gas binds, before it reacts. Only places near the reacting sites were searched.", "eV": {"r²SCAN+rVV10": -1.69, "HSE06-D3(BJ)": -1.87, "rev-vdW-DF2": -1.47, "RPBE": -0.73}, "agreement": "The slab's 3 methods with dispersion agree on the sign, and span 0.40 eV, or 24% of r²SCAN+rVV10's value. RPBE, without dispersion, has the same sign as r²SCAN+rVV10.", "zero_point_term_to_add_eV": {"r²SCAN+rVV10": 0.05}}, {"quantity": "reaction energy", "definition": "The energy of the products apart less that of the reactants apart. It's negative where the step releases energy. The surface after was relaxed from this path's end, and may not be in its lowest form.", "eV": {"r²SCAN+rVV10": -0.25, "HSE06-D3(BJ)": -0.5, "rev-vdW-DF2": -0.21, "RPBE": 0.25}, "agreement": "The slab's 3 methods with dispersion agree on the sign, and span 0.29 eV, or 116% of r²SCAN+rVV10's value. RPBE, without dispersion, has the opposite sign to r²SCAN+rVV10.", "zero_point_term_to_add_eV": {"r²SCAN+rVV10": 0.01}}, {"quantity": "reaction energy before anything leaves", "definition": "The energy of the path's end less that of the reactants apart.", "eV": {"r²SCAN+rVV10": -0.47, "HSE06-D3(BJ)": -0.76, "rev-vdW-DF2": -0.4, "RPBE": 0.32}, "agreement": "The slab's 3 methods with dispersion agree on the sign, and span 0.36 eV, or 77% of r²SCAN+rVV10's value. RPBE, without dispersion, has the opposite sign to r²SCAN+rVV10.", "zero_point_term_to_add_eV": {"r²SCAN+rVV10": 0.04}}, {"quantity": "desorption energy of what leaves", "definition": "The energy of the products apart less that of the path's end. It includes the surface's relaxation afterwards, and no barrier to it was searched for.", "eV": {"r²SCAN+rVV10": 0.22, "HSE06-D3(BJ)": 0.26, "rev-vdW-DF2": 0.19, "RPBE": -0.07}, "agreement": "The slab's 3 methods with dispersion agree on the sign, and span 0.07 eV, or 32% of r²SCAN+rVV10's value. RPBE, without dispersion, has the opposite sign to r²SCAN+rVV10.", "zero_point_term_to_add_eV": {"r²SCAN+rVV10": -0.04}}], "rate_constants": {"about": "log₁₀ of rates in s⁻¹ over one saddle at one site, by harmonic transition-state theory. Each takes its method's energies, and r²SCAN+rVV10's quantum vibrations of the atoms that the zero-point terms cover, with those under 50 cm⁻¹ raised to that. The spread is that of the methods with dispersion. It isn't the whole error, since tunnelling, other paths, anharmonic motion and the other atoms' entropy are left out. None is given where a barrier is too low for the theory, or from a molecule that the method binds by under 3kT. They haven't been checked against measurements, and aren't rates of growth or etching.", "tables": [{"of": "From the gas over the saddle. It's for a free site and an ideal gas at 1 Torr, and holds while adsorbed molecules mostly desorb again. None is given where they would mostly fill the site.", "rates": [{"celsius": 400, "log10_per_second": {"r²SCAN+rVV10": null, "HSE06-D3(BJ)": null, "rev-vdW-DF2": 0.0, "RPBE": -6.0}}, {"celsius": 550, "log10_per_second": {"r²SCAN+rVV10": 0.9, "HSE06-D3(BJ)": 2.1, "rev-vdW-DF2": 0.3, "RPBE": -4.6}, "spread_in_decades": 1.8}, {"celsius": 700, "log10_per_second": {"r²SCAN+rVV10": 1.0, "HSE06-D3(BJ)": 2.1, "rev-vdW-DF2": 0.5, "RPBE": -3.6}, "spread_in_decades": 1.6}]}, {"of": "From the path's start over the saddle. The molecule can desorb instead, so this doesn't rank gases by how readily they react.", "rates": [{"celsius": 400, "log10_per_second": {"r²SCAN+rVV10": 0.3, "HSE06-D3(BJ)": 0.5, "rev-vdW-DF2": 1.2, "RPBE": 0.8}, "spread_in_decades": 0.9}, {"celsius": 550, "log10_per_second": {"r²SCAN+rVV10": 2.6, "HSE06-D3(BJ)": 2.7, "rev-vdW-DF2": 3.3, "RPBE": 3.0}, "spread_in_decades": 0.7}, {"celsius": 700, "log10_per_second": {"r²SCAN+rVV10": 4.2, "HSE06-D3(BJ)": 4.3, "rev-vdW-DF2": 4.8, "RPBE": 4.5}, "spread_in_decades": 0.6}]}, {"of": "Backwards from the path's end over the saddle. The molecule can desorb instead, so this doesn't rank gases by how readily they react.", "rates": [{"celsius": 400, "log10_per_second": {"r²SCAN+rVV10": 8.9, "HSE06-D3(BJ)": 8.2, "rev-vdW-DF2": null, "RPBE": null}}, {"celsius": 550, "log10_per_second": {"r²SCAN+rVV10": null, "HSE06-D3(BJ)": 8.9, "rev-vdW-DF2": null, "RPBE": null}}]}]}, "states": {"about": "All of these are r²SCAN+rVV10's, unless a key names another method. An atom's number is its place in the cell, and a bonded neighbour is any atom within about 1.3 times the sum of the covalent radii, which at a saddle can be a mere contact. Energies count from the surface before the step, with any arriving gas far away. An imaginary wavenumber is from DFT's curvature along a direction that the optimiser's model gave, so its size is a lower limit. Stiff vibrations are the harmonic ones above 1300 cm⁻¹, of the atoms around the reacting bonds alone. Bader's charges are left out where their basins were doubtful, and on a slab with covalent bonds between like atoms, where their signs can mislead. Löwdin's are on another scale, and are too positive by the electrons that their orbitals miss, as their mean shows. A slab's gap and edges are those of the whole thin slab at its k-points, surface states and underside included, so they aren't the material's own. Those points omit Γ, so they can overstate even the slab's gap, and serve only to compare states. Where a molecule has no bound empty level, its LUMO is a state of its box. The dipole is the whole cell's, and is positive where its positive end is on top.", "in_order": [{"state": "the surface before the step", "is": "a minimum", "lengths_Å": {"In6–H125": 1.73}, "stiff_vibrations_per_cm": [1778], "bonded_neighbours_Å": {"In6": "H125 1.73, N17 2.18, N16 2.20, N20 2.20", "H125": "In6 1.73"}, "bader_charges_e": {"In6": 1.39, "H125": -0.34}, "loewdin_charges_e": {"In6": 0.75, "H125": -0.12, "mean of all atoms": 0.02}, "gap_eV": {"r²SCAN+rVV10": 1.37, "HSE06-D3(BJ)": 1.99}, "band_edges_from_the_vacuum_eV": {"r²SCAN+rVV10": {"highest_filled": -6.63, "lowest_empty": -5.27}, "HSE06-D3(BJ)": {"highest_filled": -7.07, "lowest_empty": -5.08}}, "dipole_e_Å": 0.76}, {"state": "the arriving gas", "is": "a molecule of AlCl₃", "lengths_Å": {"Al127–Cl128": 2.07}, "bonded_neighbours_Å": {"Al127": "Cl129 2.07, Cl130 2.07, Cl128 2.07", "Cl128": "Al127 2.07"}, "bader_charges_e": {"Al127": 2.44, "Cl128": -0.81}, "loewdin_charges_e": {"Al127": 1.07, "Cl128": -0.28, "mean of all atoms": 0.06}, "homo_lumo_gap_eV": {"r²SCAN+rVV10": 6.51, "HSE06-D3(BJ)": 7.14}}, {"state": "the path's start", "is": "a minimum", "energy_eV": -1.69, "lengths_Å": {"Cl128–H125": 3.06, "In6–H125": 1.9, "Al127–In6": 3.49, "Al127–Cl128": 2.08}, "stiff_vibrations_per_cm": [1741], "bonded_neighbours_Å": {"In6": "H125 1.90, N17 2.13, N16 2.14, N20 2.15", "H125": "Al127 1.70, In6 1.90", "Al127": "H125 1.70, Cl128 2.08, Cl129 2.09, Cl130 2.24", "Cl128": "Al127 2.08"}, "bader_charges_e": {"In6": 1.51, "H125": -0.65, "Al127": 2.44, "Cl128": -0.82, "sum over the atoms from the gas": 0.04}, "loewdin_charges_e": {"In6": 0.91, "H125": -0.23, "Al127": 0.93, "Cl128": -0.29, "mean of all atoms": 0.02}, "gap_eV": {"r²SCAN+rVV10": 1.37, "HSE06-D3(BJ)": 2.0}, "dipole_e_Å": 0.41, "other_bonds_since_the_reactants": "In1–Cl130 and H125–Al127 formed"}, {"state": "the saddle", "is": "a saddle", "energy_eV": 0.02, "lengths_Å": {"Cl128–H125": 1.48, "In6–H125": 2.26, "Al127–In6": 2.88, "Al127–Cl128": 2.5}, "angles_deg": {"In6–H125–Cl128": 171, "Al127–Cl128–H125": 52}, "imaginary_wavenumber_per_cm": 438, "bonded_neighbours_Å": {"In6": "N17 2.20, N20 2.20, N16 2.21, Al127 2.88", "H125": "Cl128 1.48, Al127 1.96", "Al127": "H126 1.80, H125 1.96, Cl129 2.10, Cl130 2.24, Cl128 2.50, In6 2.88", "Cl128": "H125 1.48, Al127 2.50"}, "loewdin_charges_e": {"In6": 0.6, "H125": 0.14, "Al127": 0.74, "Cl128": -0.17, "mean of all atoms": 0.02}, "gap_eV": {"r²SCAN+rVV10": 1.14, "HSE06-D3(BJ)": 1.6}, "dipole_e_Å": 0.59, "other_bonds_since_the_reactants": "In1–Cl130 and H126–Al127 formed"}, {"state": "the path's end", "is": "a minimum", "energy_eV": -0.47, "lengths_Å": {"Cl128–H125": 1.31, "In6–H125": 3.82, "Al127–In6": 2.68, "Al127–Cl128": 3.4}, "stiff_vibrations_per_cm": [2515], "bonded_neighbours_Å": {"In6": "N20 2.20, N16 2.23, N17 2.23, Al127 2.68", "H125": "Cl128 1.31", "Al127": "H126 1.80, Cl129 2.09, Cl130 2.27, In6 2.68", "Cl128": "H125 1.31"}, "bader_charges_e": {"In6": 0.73, "H125": 0.31, "Al127": 2.04, "Cl128": -0.37}, "loewdin_charges_e": {"In6": 0.58, "H125": 0.24, "Al127": 0.64, "Cl128": -0.17, "mean of all atoms": 0.02}, "gap_eV": {"r²SCAN+rVV10": 1.07, "HSE06-D3(BJ)": 1.57}, "dipole_e_Å": 0.52, "other_bonds_since_the_reactants": "In1–Cl130 and H126–Al127 formed"}, {"state": "the surface after the step", "is": "a minimum", "lengths_Å": {"Al127–In6": 2.67}, "bonded_neighbours_Å": {"In6": "N20 2.20, N16 2.23, N17 2.23, Al127 2.67", "Al127": "H126 1.77, Cl129 2.09, Cl130 2.26, In6 2.67"}, "bader_charges_e": {"In6": 0.71, "Al127": 2.05}, "loewdin_charges_e": {"In6": 0.58, "Al127": 0.65, "mean of all atoms": 0.02}, "gap_eV": {"r²SCAN+rVV10": 1.11, "HSE06-D3(BJ)": 1.6}, "band_edges_from_the_vacuum_eV": {"r²SCAN+rVV10": {"highest_filled": -6.56, "lowest_empty": -5.45}, "HSE06-D3(BJ)": {"highest_filled": -6.9, "lowest_empty": -5.31}}, "dipole_e_Å": 0.64, "other_bonds_since_the_reactants": "In1–Cl130 and H126–Al127 formed"}, {"state": "the leaving gas", "is": "a molecule of HCl", "lengths_Å": {"Cl128–H125": 1.28}, "stiff_vibrations_per_cm": [2970], "bonded_neighbours_Å": {"H125": "Cl128 1.28", "Cl128": "H125 1.28"}, "bader_charges_e": {"H125": 0.29, "Cl128": -0.29}, "loewdin_charges_e": {"H125": 0.28, "Cl128": -0.19, "mean of all atoms": 0.05}, "homo_lumo_gap_eV": {"r²SCAN+rVV10": 7.77, "HSE06-D3(BJ)": 8.29}}]}, "structures": {"about": "Positions in Å of the reacting groups and the atoms that hold them, with the vacuum along +z. The slab is periodic in its plane, so two bonded atoms may be printed a cell apart. The minima and saddles are r²SCAN+rVV10's.", "the path's start": "In1 4.08 0.01 17.10; In6 4.07 3.51 17.16; N16 5.14 1.77 16.54; N17 2.02 3.53 16.57; N20 5.13 5.29 16.58; H125 4.10 3.36 19.05; H126 0.94 1.78 19.11; Al127 4.08 2.45 20.48; Cl128 5.84 2.86 21.52; Cl129 2.28 2.89 21.45; Cl130 4.07 0.35 19.70", "the saddle": "In1 4.09 0.01 17.10; In6 4.03 3.51 17.43; N16 5.12 1.80 16.56; N17 2.04 3.58 16.49; N20 5.10 5.25 16.61; H125 4.65 3.49 19.61; H126 1.63 1.92 18.93; Al127 3.09 2.34 19.90; Cl128 5.14 3.26 20.99; Cl129 1.85 2.75 21.54; Cl130 3.94 0.27 19.70", "the path's end": "In1 4.10 0.02 17.11; In6 4.04 3.51 17.47; N16 5.14 1.80 16.55; N17 2.04 3.58 16.49; N20 5.10 5.25 16.62; H125 6.48 4.40 20.27; H126 1.50 1.91 19.01; Al127 3.08 2.40 19.71; Cl128 5.77 3.83 21.21; Cl129 2.44 2.89 21.64; Cl130 3.97 0.32 19.68"}, "run_times": ["relaxations with the learned potential PET-MAD and D3(BJ) (126 atoms): 32 s on 8 vCPUs (Intel Xeon).", "search for the step's paths with the learned potential PET-MAD and D3(BJ) (130 atoms): 9,149 s on 16 vCPUs (Intel Xeon).", "r²SCAN+rVV10 relaxation in our DFT code, with the learned potential PET-MAD choosing the steps, 3 runs (126 to 130 atoms): 134 to 196 s each on 16 vCPUs (AMD EPYC, AMD EPYC 9755).", "r²SCAN+rVV10 single point in our DFT code, with a search for lower electronic states, 6 runs (126 to 130 atoms): 179 to 503 s each on 16 vCPUs (AMD EPYC, AMD EPYC 9755, Intel Xeon).", "r²SCAN+rVV10 relaxation of a molecule in our DFT code, with the learned potential PET-MAD choosing the steps, 2 runs (2 to 4 atoms): 23 to 28 s each on 8 vCPUs (AMD EPYC, Intel Xeon).", "r²SCAN+rVV10 single point of a molecule in our DFT code, with a search for lower electronic states, 2 runs (2 to 4 atoms): 21 to 38 s each on 8 vCPUs (AMD EPYC, Intel Xeon).", "r²SCAN+rVV10 search for saddles and their ends in our DFT code, with the learned potential PET-MAD choosing the steps (130 atoms): 2,389 s on 16 vCPUs (Intel Xeon).", "rev-vdW-DF2 single point of a molecule in our DFT code, with a search for lower electronic states, 2 runs (2 to 4 atoms): 14 to 29 s each on 8 vCPUs (AMD EPYC, AMD EPYC 9755).", "RPBE single point of a molecule in our DFT code, with a search for lower electronic states, 2 runs (2 to 4 atoms): 7 to 13 s each on 8 vCPUs (AMD EPYC, AMD EPYC 9755).", "HSE06-D3(BJ) single point of a molecule in our DFT code, with a search for lower electronic states, 2 runs (2 to 4 atoms): 13 to 20 s each on 8 vCPUs (AMD EPYC 9755).", "rev-vdW-DF2 single point in our DFT code, with a search for lower electronic states (126 atoms): 184 s on 16 vCPUs (Intel Xeon).", "RPBE single point in our DFT code, with a search for lower electronic states (126 atoms): 194 s on 16 vCPUs (Intel Xeon).", "HSE06-D3(BJ) single point in our DFT code, with a search for lower electronic states (126 atoms): 1,958 s on 16 vCPUs (Intel Xeon).", "rev-vdW-DF2 single points on 4 structures in our DFT code, with a search for lower electronic states (130 atoms): 964 s on 16 vCPUs (AMD EPYC).", "RPBE single points on 4 structures in our DFT code, with a search for lower electronic states (130 atoms): 2,631 s on 16 vCPUs (Intel Xeon).", "HSE06-D3(BJ) single points on 4 structures in our DFT code, with a search for lower electronic states (130 atoms): 4,583 s on 16 vCPUs (AMD EPYC).", "r²SCAN+rVV10 force constants by finite differences in our DFT code, 5 runs (126 to 130 atoms): 609 to 3,505 s each on 16 vCPUs (AMD EPYC, Intel Xeon).", "r²SCAN+rVV10 force constants by finite differences in our DFT code, 2 runs (2 to 4 atoms): 41 to 107 s each on 8 vCPUs (AMD EPYC 9755, Intel Xeon)."]}